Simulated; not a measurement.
{"series": "A free film of ZrO2 with faces that come from the fluorite cube's {111}, 5 layers of cations thick, at its crystal's own lattice, with 2 × (H2O taken up) on each face of the cell", "what_changes": "the phase and its face", "about": "These values are gathered from the members' own records, and the series may have further members that aren't given here. A pair of members is compared in the methods that have both. The methods disagree on it if two put it in opposite orders, each by more than any stated margin, and it's otherwise too close to tell if one is within that margin. Signs are counted likewise. A percentage is null where the mean size is within the margin. Agreement between methods doesn't show that they're right.", "quantities": [{"quantity": "the mean surface energy of its two faces, against free H2O at 0 K, in J/m²", "methods_and_checks": ["Single points, in VASP unless another code is named, on r²SCAN+rVV10 structures that the learned potential PET-MAD searched, at 0 K with static nuclei. One-shot HSE06 is HSE06's energy and levels on r²SCAN+rVV10's orbitals, without self-consistency. r²SCAN+rVV10's adsorption energies of water, with no vibrations, against 10 heats measured on oxides' powders: 39% off on average (our mark is 25%), and 10 are too large in size; the changes between them are 59% off (mark 50%), and 26 of 33 go the right way. This missed our marks. r²SCAN+rVV10's adsorption energies of water and ammonia, with no vibrations, against 6 from thermal desorption off single faces of TiO2 and MgO: 24% off on average (our mark is 25%), and 5 are too large in size; the changes between them are 40% off (mark 50%), and 6 of 6 go the right way. This met our marks. r²SCAN+rVV10's surface energies with water, against 7 measured on powders: 62% off on average (our mark is 25%), and 0 are too large in size; the changes between them are 92% off (mark 50%), and 13 of 17 go the right way. This missed our marks. A search with twice the effort, from another seed, found a lower form, by over 0.02 J/m², in 3 of 34 films with an ending or moved ions that keep their phase. The largest gain was 0.09 J/m², or 8% of their mean surface energy. The records give the forms so found, but a film with no such start may have missed as much."], "members": [{"member": "cubic (Fm-3m), (111)", "note": "It has left its phase, as it was cut, and its middle fits the tetragonal (P4₂/nmc) crystal."}, {"member": "cubic P-43m (the rhombohedral R3m phase before any strain), (111)", "note": "It has left its phase, as it was cut, and its middle fits the tetragonal (P4₂/nmc) crystal. Its cut leaves two unlike faces."}, {"member": "monoclinic (P2₁/c), (-111)", "r²SCAN+rVV10": 0.323, "r²SCAN": 0.204, "PBEsol": 0.168, "LDA": 0.116, "one-shot HSE06": 0.22}, {"member": "monoclinic (P2₁/c), (111)", "r²SCAN+rVV10": 0.471, "r²SCAN": 0.343, "PBEsol": 0.282, "LDA": 0.239, "one-shot HSE06": 0.355}, {"member": "non-polar orthorhombic (Pbcn), (111)", "note": "A film that we count as having left this phase is 0.24 J/m² lower in r²SCAN+rVV10. ZrO2's free Pbcn crystal isn't quite a minimum in r²SCAN+rVV10. Any faces with which it leaves its phase are passed over, so its faces needn't be those that it has at other thicknesses. The bare film that its change counts from is only metastable, 0.29 J/m² over one that has left the phase, in r²SCAN+rVV10.", "r²SCAN+rVV10": 0.352, "r²SCAN": 0.229, "PBEsol": 0.157, "LDA": 0.103, "one-shot HSE06": 0.22}, {"member": "polar orthorhombic (Pca2₁), (111)", "note": "A film that we count as having left this phase is 0.01 J/m² lower in r²SCAN+rVV10. Its faces have over 11 μC/cm² of uncancelled charge."}, {"member": "tetragonal (P4₂/nmc), (101)", "r²SCAN+rVV10": 0.429, "r²SCAN": 0.276, "PBEsol": 0.296, "LDA": 0.316, "one-shot HSE06": 0.299}], "agreement": {"margin": 0.02, "all methods": {"on_each_member's_sign": {"agree": 4, "disagree": 0}, "on_each_pair's_order": {"agree": 4, "disagree": 1, "too_close_to_tell": 1}}, "r²SCAN against r²SCAN+rVV10": {"on_each_member's_sign": {"agree": 4, "disagree": 0}, "on_each_pair's_order": {"agree": 6, "disagree": 0}, "mean_difference": -0.131, "mean_absolute_difference_as_percent_of_the_mean_size": 33.2, "mean_absolute_difference_in_changes_between_members_as_percent_of_their_mean_size": 20.5}, "PBEsol against r²SCAN+rVV10": {"on_each_member's_sign": {"agree": 4, "disagree": 0}, "on_each_pair's_order": {"agree": 4, "disagree": 0, "too_close_to_tell": 2}, "mean_difference": -0.168, "mean_absolute_difference_as_percent_of_the_mean_size": 42.7, "mean_absolute_difference_in_changes_between_members_as_percent_of_their_mean_size": 42.2}, "LDA against r²SCAN+rVV10": {"on_each_member's_sign": {"agree": 4, "disagree": 0}, "on_each_pair's_order": {"agree": 4, "disagree": 1, "too_close_to_tell": 1}, "mean_difference": -0.2, "mean_absolute_difference_as_percent_of_the_mean_size": 50.9, "mean_absolute_difference_in_changes_between_members_as_percent_of_their_mean_size": 83.1}, "one-shot HSE06 against r²SCAN+rVV10": {"on_each_member's_sign": {"agree": 4, "disagree": 0}, "on_each_pair's_order": {"agree": 5, "disagree": 0, "too_close_to_tell": 1}, "mean_difference": -0.12, "mean_absolute_difference_as_percent_of_the_mean_size": 30.5, "mean_absolute_difference_in_changes_between_members_as_percent_of_their_mean_size": 19.4}}}, {"quantity": "the film's energy over the compound's usual crystal, against free H2O at 0 K, in meV per cation", "methods_and_checks": ["Single points, in VASP unless another code is named, on r²SCAN+rVV10 structures that the learned potential PET-MAD searched, at 0 K with static nuclei. One-shot HSE06 is HSE06's energy and levels on r²SCAN+rVV10's orbitals, without self-consistency. r²SCAN+rVV10's adsorption energies of water, with no vibrations, against 10 heats measured on oxides' powders: 39% off on average (our mark is 25%), and 10 are too large in size; the changes between them are 59% off (mark 50%), and 26 of 33 go the right way. This missed our marks. r²SCAN+rVV10's adsorption energies of water and ammonia, with no vibrations, against 6 from thermal desorption off single faces of TiO2 and MgO: 24% off on average (our mark is 25%), and 5 are too large in size; the changes between them are 40% off (mark 50%), and 6 of 6 go the right way. This met our marks. r²SCAN+rVV10's surface energies with water, against 7 measured on powders: 62% off on average (our mark is 25%), and 0 are too large in size; the changes between them are 92% off (mark 50%), and 13 of 17 go the right way. This missed our marks. A search with twice the effort, from another seed, found a lower form, by over 0.02 J/m², in 3 of 34 films with an ending or moved ions that keep their phase. The largest gain was 0.09 J/m², or 8% of their mean surface energy. The records give the forms so found, but a film with no such start may have missed as much."], "members": [{"member": "cubic (Fm-3m), (111)", "note": "It has left its phase, as it was cut, and its middle fits the tetragonal (P4₂/nmc) crystal.", "r²SCAN+rVV10": 169.3, "r²SCAN": 143.7, "PBEsol": 148.1, "LDA": 131.9, "one-shot HSE06": 162.2}, {"member": "cubic P-43m (the rhombohedral R3m phase before any strain), (111)", "note": "It has left its phase, as it was cut, and its middle fits the tetragonal (P4₂/nmc) crystal. Its cut leaves two unlike faces.", "r²SCAN+rVV10": 185.1, "r²SCAN": 162.7, "PBEsol": 159.8, "LDA": 136.5, "one-shot HSE06": 184.2}, {"member": "monoclinic (P2₁/c), (-111)", "r²SCAN+rVV10": 89.6, "r²SCAN": 56.6, "PBEsol": 46.6, "LDA": 32.1, "one-shot HSE06": 60.9}, {"member": "monoclinic (P2₁/c), (111)", "r²SCAN+rVV10": 145.3, "r²SCAN": 105.9, "PBEsol": 87.1, "LDA": 73.6, "one-shot HSE06": 109.4}, {"member": "non-polar orthorhombic (Pbcn), (111)", "note": "A film that we count as having left this phase is 0.24 J/m² lower in r²SCAN+rVV10. ZrO2's free Pbcn crystal isn't quite a minimum in r²SCAN+rVV10. Any faces with which it leaves its phase are passed over, so its faces needn't be those that it has at other thicknesses. The bare film that its change counts from is only metastable, 0.29 J/m² over one that has left the phase, in r²SCAN+rVV10.", "r²SCAN+rVV10": 248.5, "r²SCAN": 194.9, "PBEsol": 206.6, "LDA": 229.0, "one-shot HSE06": 174.8}, {"member": "polar orthorhombic (Pca2₁), (111)", "note": "A film that we count as having left this phase is 0.01 J/m² lower in r²SCAN+rVV10. Its faces have over 11 μC/cm² of uncancelled charge.", "r²SCAN+rVV10": 195.7, "r²SCAN": 169.2, "PBEsol": 162.2, "LDA": 139.8, "one-shot HSE06": 179.3}, {"member": "tetragonal (P4₂/nmc), (101)", "r²SCAN+rVV10": 182.6, "r²SCAN": 158.1, "PBEsol": 162.8, "LDA": 144.4, "one-shot HSE06": 181.4}], "agreement": {"margin": 3.0, "all methods": {"on_each_member's_sign": {"agree": 7, "disagree": 0}, "on_each_pair's_order": {"agree": 15, "disagree": 6}}, "r²SCAN against r²SCAN+rVV10": {"on_each_member's_sign": {"agree": 7, "disagree": 0}, "on_each_pair's_order": {"agree": 20, "disagree": 0, "too_close_to_tell": 1}, "mean_difference": -32.1, "mean_absolute_difference_as_percent_of_the_mean_size": 18.5, "mean_absolute_difference_in_changes_between_members_as_percent_of_their_mean_size": 22.0}, "PBEsol against r²SCAN+rVV10": {"on_each_member's_sign": {"agree": 7, "disagree": 0}, "on_each_pair's_order": {"agree": 18, "disagree": 0, "too_close_to_tell": 3}, "mean_difference": -34.7, "mean_absolute_difference_as_percent_of_the_mean_size": 20.0, "mean_absolute_difference_in_changes_between_members_as_percent_of_their_mean_size": 29.6}, "LDA against r²SCAN+rVV10": {"on_each_member's_sign": {"agree": 7, "disagree": 0}, "on_each_pair's_order": {"agree": 19, "disagree": 1, "too_close_to_tell": 1}, "mean_difference": -47.0, "mean_absolute_difference_as_percent_of_the_mean_size": 27.0, "mean_absolute_difference_in_changes_between_members_as_percent_of_their_mean_size": 36.2}, "one-shot HSE06 against r²SCAN+rVV10": {"on_each_member's_sign": {"agree": 7, "disagree": 0}, "on_each_pair's_order": {"agree": 15, "disagree": 4, "too_close_to_tell": 2}, "mean_difference": -23.4, "mean_absolute_difference_as_percent_of_the_mean_size": 13.5, "mean_absolute_difference_in_changes_between_members_as_percent_of_their_mean_size": 52.1}}}, {"quantity": "the film's gap, in eV", "methods_and_checks": ["Single points, in VASP unless another code is named, on r²SCAN+rVV10 structures that the learned potential PET-MAD searched, at 0 K with static nuclei. One-shot HSE06 is HSE06's energy and levels on r²SCAN+rVV10's orbitals, without self-consistency. The crystals' ionisation energies in HSE06, one-shot or self-consistent, against 9 from photoemission on oxides and GaN: 7% off on average (our mark is 10%), and 3 are too large in size; the changes between them are 71% off (mark 50%), and 24 of 27 go the right way. This missed our marks. A search with twice the effort, from another seed, found a lower form, by over 0.02 J/m², in 3 of 34 films with an ending or moved ions that keep their phase. The largest gain was 0.09 J/m², or 8% of their mean surface energy. The records give the forms so found, but a film with no such start may have missed as much. With hydrogen on the faces, the levels depend on which of several nearly tied arrangements is lowest. In 33 of our first 94 watered films with several forms, those within 0.1 eV of each other differed by over 0.5 eV in the vacuum's step, and by up to 1.9 eV, or 30% of an ionisation energy. One-shot gaps are wider than self-consistent ones by 10% in TiO2, 32% in CeO2, and within 5% of them in our other compounds that had both."], "members": [{"member": "cubic (Fm-3m), (111)", "note": "It has left its phase, as it was cut, and its middle fits the tetragonal (P4₂/nmc) crystal.", "r²SCAN+rVV10": 4.7, "one-shot HSE06": 6.0}, {"member": "cubic P-43m (the rhombohedral R3m phase before any strain), (111)", "note": "It has left its phase, as it was cut, and its middle fits the tetragonal (P4₂/nmc) crystal. Its cut leaves two unlike faces.", "r²SCAN+rVV10": 4.6, "one-shot HSE06": 5.83}, {"member": "monoclinic (P2₁/c), (-111)", "r²SCAN+rVV10": 4.23, "one-shot HSE06": 5.4}, {"member": "monoclinic (P2₁/c), (111)", "r²SCAN+rVV10": 4.29, "one-shot HSE06": 5.46}, {"member": "non-polar orthorhombic (Pbcn), (111)", "note": "A film that we count as having left this phase is 0.24 J/m² lower in r²SCAN+rVV10. ZrO2's free Pbcn crystal isn't quite a minimum in r²SCAN+rVV10. Any faces with which it leaves its phase are passed over, so its faces needn't be those that it has at other thicknesses. The bare film that its change counts from is only metastable, 0.29 J/m² over one that has left the phase, in r²SCAN+rVV10.", "r²SCAN+rVV10": 4.89, "one-shot HSE06": 6.12}, {"member": "polar orthorhombic (Pca2₁), (111)", "note": "A film that we count as having left this phase is 0.01 J/m² lower in r²SCAN+rVV10. Its faces have over 11 μC/cm² of uncancelled charge.", "r²SCAN+rVV10": 3.44, "one-shot HSE06": 4.7}, {"member": "tetragonal (P4₂/nmc), (101)", "r²SCAN+rVV10": 4.65, "one-shot HSE06": 5.95}], "agreement": {"margin": 0.05, "one-shot HSE06 against r²SCAN+rVV10": {"on_each_member's_sign": {"agree": 7, "disagree": 0}, "on_each_pair's_order": {"agree": 19, "disagree": 0, "too_close_to_tell": 2}, "mean_difference": 1.24, "mean_absolute_difference_as_percent_of_the_mean_size": 28.1, "mean_absolute_difference_in_changes_between_members_as_percent_of_their_mean_size": 12.0}}}, {"quantity": "the crystal's ionisation energy through the film's faces, as their mean, in eV", "methods_and_checks": ["Single points, in VASP unless another code is named, on r²SCAN+rVV10 structures that the learned potential PET-MAD searched, at 0 K with static nuclei. One-shot HSE06 is HSE06's energy and levels on r²SCAN+rVV10's orbitals, without self-consistency. The crystals' ionisation energies in HSE06, one-shot or self-consistent, against 9 from photoemission on oxides and GaN: 7% off on average (our mark is 10%), and 3 are too large in size; the changes between them are 71% off (mark 50%), and 24 of 27 go the right way. This missed our marks. A search with twice the effort, from another seed, found a lower form, by over 0.02 J/m², in 3 of 34 films with an ending or moved ions that keep their phase. The largest gain was 0.09 J/m², or 8% of their mean surface energy. The records give the forms so found, but a film with no such start may have missed as much. With hydrogen on the faces, the levels depend on which of several nearly tied arrangements is lowest. In 33 of our first 94 watered films with several forms, those within 0.1 eV of each other differed by over 0.5 eV in the vacuum's step, and by up to 1.9 eV, or 30% of an ionisation energy. One-shot gaps are wider than self-consistent ones by 10% in TiO2, 32% in CeO2, and within 5% of them in our other compounds that had both."], "members": [{"member": "cubic (Fm-3m), (111)", "note": "It has left its phase, as it was cut, and its middle fits the tetragonal (P4₂/nmc) crystal."}, {"member": "cubic P-43m (the rhombohedral R3m phase before any strain), (111)", "note": "It has left its phase, as it was cut, and its middle fits the tetragonal (P4₂/nmc) crystal. Its cut leaves two unlike faces."}, {"member": "monoclinic (P2₁/c), (-111)", "r²SCAN+rVV10": 6.62, "one-shot HSE06": 7.35}, {"member": "monoclinic (P2₁/c), (111)", "r²SCAN+rVV10": 6.86, "one-shot HSE06": 7.59}, {"member": "non-polar orthorhombic (Pbcn), (111)", "note": "A film that we count as having left this phase is 0.24 J/m² lower in r²SCAN+rVV10. ZrO2's free Pbcn crystal isn't quite a minimum in r²SCAN+rVV10. Any faces with which it leaves its phase are passed over, so its faces needn't be those that it has at other thicknesses. The bare film that its change counts from is only metastable, 0.29 J/m² over one that has left the phase, in r²SCAN+rVV10.", "r²SCAN+rVV10": 7.61, "one-shot HSE06": 8.36}, {"member": "polar orthorhombic (Pca2₁), (111)", "note": "A film that we count as having left this phase is 0.01 J/m² lower in r²SCAN+rVV10. Its faces have over 11 μC/cm² of uncancelled charge."}, {"member": "tetragonal (P4₂/nmc), (101)", "r²SCAN+rVV10": 6.97, "one-shot HSE06": 7.69}], "agreement": {"margin": 0.05, "one-shot HSE06 against r²SCAN+rVV10": {"on_each_member's_sign": {"agree": 4, "disagree": 0}, "on_each_pair's_order": {"agree": 6, "disagree": 0}, "mean_difference": 0.732, "mean_absolute_difference_as_percent_of_the_mean_size": 10.4, "mean_absolute_difference_in_changes_between_members_as_percent_of_their_mean_size": 2.9}}}, {"quantity": "the energy of the change from the bare film, against free H2O at 0 K, in eV for each (H2O taken up)", "methods_and_checks": ["Single points, in VASP unless another code is named, on r²SCAN+rVV10 structures that the learned potential PET-MAD searched, at 0 K with static nuclei. One-shot HSE06 is HSE06's energy and levels on r²SCAN+rVV10's orbitals, without self-consistency. r²SCAN+rVV10's adsorption energies of water, with no vibrations, against 10 heats measured on oxides' powders: 39% off on average (our mark is 25%), and 10 are too large in size; the changes between them are 59% off (mark 50%), and 26 of 33 go the right way. This missed our marks. r²SCAN+rVV10's adsorption energies of water and ammonia, with no vibrations, against 6 from thermal desorption off single faces of TiO2 and MgO: 24% off on average (our mark is 25%), and 5 are too large in size; the changes between them are 40% off (mark 50%), and 6 of 6 go the right way. This met our marks. r²SCAN+rVV10's surface energies with water, against 7 measured on powders: 62% off on average (our mark is 25%), and 0 are too large in size; the changes between them are 92% off (mark 50%), and 13 of 17 go the right way. This missed our marks. A search with twice the effort, from another seed, found a lower form, by over 0.02 J/m², in 3 of 34 films with an ending or moved ions that keep their phase. The largest gain was 0.09 J/m², or 8% of their mean surface energy. The records give the forms so found, but a film with no such start may have missed as much."], "members": [{"member": "cubic (Fm-3m), (111)", "note": "It has left its phase, as it was cut, and its middle fits the tetragonal (P4₂/nmc) crystal.", "r²SCAN+rVV10": -1.62, "r²SCAN": -1.567, "PBEsol": -1.4, "LDA": -1.577, "one-shot HSE06": -1.409}, {"member": "cubic P-43m (the rhombohedral R3m phase before any strain), (111)", "note": "It has left its phase, as it was cut, and its middle fits the tetragonal (P4₂/nmc) crystal. Its cut leaves two unlike faces.", "r²SCAN+rVV10": -1.478, "r²SCAN": -1.386, "PBEsol": -1.297, "LDA": -1.567, "one-shot HSE06": -1.242}, {"member": "monoclinic (P2₁/c), (-111)", "r²SCAN+rVV10": -1.439, "r²SCAN": -1.296, "PBEsol": -1.266, "LDA": -1.631, "one-shot HSE06": -1.141}, {"member": "monoclinic (P2₁/c), (111)", "r²SCAN+rVV10": -1.686, "r²SCAN": -1.537, "PBEsol": -1.543, "LDA": -1.975, "one-shot HSE06": -1.369}, {"member": "non-polar orthorhombic (Pbcn), (111)", "note": "A film that we count as having left this phase is 0.24 J/m² lower in r²SCAN+rVV10. ZrO2's free Pbcn crystal isn't quite a minimum in r²SCAN+rVV10. Any faces with which it leaves its phase are passed over, so its faces needn't be those that it has at other thicknesses. The bare film that its change counts from is only metastable, 0.29 J/m² over one that has left the phase, in r²SCAN+rVV10.", "r²SCAN+rVV10": -1.778, "r²SCAN": -1.645, "PBEsol": -1.631, "LDA": -2.032, "one-shot HSE06": -1.504}, {"member": "polar orthorhombic (Pca2₁), (111)", "note": "A film that we count as having left this phase is 0.01 J/m² lower in r²SCAN+rVV10. Its faces have over 11 μC/cm² of uncancelled charge.", "r²SCAN+rVV10": -1.464, "r²SCAN": -1.33, "PBEsol": -1.294, "LDA": -1.692, "one-shot HSE06": -1.194}, {"member": "tetragonal (P4₂/nmc), (101)", "r²SCAN+rVV10": -1.465, "r²SCAN": -1.366, "PBEsol": -1.27, "LDA": -1.554, "one-shot HSE06": -1.222}], "agreement": {"margin": 0.03, "all methods": {"on_each_member's_sign": {"agree": 7, "disagree": 0}, "on_each_pair's_order": {"agree": 10, "disagree": 7, "too_close_to_tell": 4}}, "r²SCAN against r²SCAN+rVV10": {"on_each_member's_sign": {"agree": 7, "disagree": 0}, "on_each_pair's_order": {"agree": 15, "disagree": 0, "too_close_to_tell": 6}, "mean_difference": 0.115, "mean_absolute_difference_as_percent_of_the_mean_size": 7.3, "mean_absolute_difference_in_changes_between_members_as_percent_of_their_mean_size": 26.3}, "PBEsol against r²SCAN+rVV10": {"on_each_member's_sign": {"agree": 7, "disagree": 0}, "on_each_pair's_order": {"agree": 16, "disagree": 0, "too_close_to_tell": 5}, "mean_difference": 0.176, "mean_absolute_difference_as_percent_of_the_mean_size": 11.2, "mean_absolute_difference_in_changes_between_members_as_percent_of_their_mean_size": 20.9}, "LDA against r²SCAN+rVV10": {"on_each_member's_sign": {"agree": 7, "disagree": 0}, "on_each_pair's_order": {"agree": 11, "disagree": 3, "too_close_to_tell": 7}, "mean_difference": -0.157, "mean_absolute_difference_as_percent_of_the_mean_size": 10.8, "mean_absolute_difference_in_changes_between_members_as_percent_of_their_mean_size": 90.7}, "one-shot HSE06 against r²SCAN+rVV10": {"on_each_member's_sign": {"agree": 7, "disagree": 0}, "on_each_pair's_order": {"agree": 15, "disagree": 1, "too_close_to_tell": 5}, "mean_difference": 0.264, "mean_absolute_difference_as_percent_of_the_mean_size": 16.9, "mean_absolute_difference_in_changes_between_members_as_percent_of_their_mean_size": 29.3}}}, {"quantity": "the mean surface stress, in N/m", "methods_and_checks": ["Single points, in VASP unless another code is named, on r²SCAN+rVV10 structures that the learned potential PET-MAD searched, at 0 K with static nuclei. One-shot HSE06 is HSE06's energy and levels on r²SCAN+rVV10's orbitals, without self-consistency. It hasn't been checked against measurements. A search with twice the effort, from another seed, found a lower form, by over 0.02 J/m², in 3 of 34 films with an ending or moved ions that keep their phase. The largest gain was 0.09 J/m², or 8% of their mean surface energy. The records give the forms so found, but a film with no such start may have missed as much."], "members": [{"member": "cubic (Fm-3m), (111)", "note": "It has left its phase, as it was cut, and its middle fits the tetragonal (P4₂/nmc) crystal."}, {"member": "cubic P-43m (the rhombohedral R3m phase before any strain), (111)", "note": "It has left its phase, as it was cut, and its middle fits the tetragonal (P4₂/nmc) crystal. Its cut leaves two unlike faces."}, {"member": "monoclinic (P2₁/c), (-111)", "r²SCAN+rVV10": 1.93}, {"member": "monoclinic (P2₁/c), (111)", "r²SCAN+rVV10": 2.19}, {"member": "non-polar orthorhombic (Pbcn), (111)", "note": "A film that we count as having left this phase is 0.24 J/m² lower in r²SCAN+rVV10. ZrO2's free Pbcn crystal isn't quite a minimum in r²SCAN+rVV10. Any faces with which it leaves its phase are passed over, so its faces needn't be those that it has at other thicknesses. The bare film that its change counts from is only metastable, 0.29 J/m² over one that has left the phase, in r²SCAN+rVV10.", "r²SCAN+rVV10": 0.63}, {"member": "polar orthorhombic (Pca2₁), (111)", "note": "A film that we count as having left this phase is 0.01 J/m² lower in r²SCAN+rVV10. Its faces have over 11 μC/cm² of uncancelled charge."}, {"member": "tetragonal (P4₂/nmc), (101)", "r²SCAN+rVV10": 3.12}]}]}